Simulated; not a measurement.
{"formula": "LaEuPd2As2", "space_group": "P-3m1", "property": "electric field gradients and quadrupole couplings", "method": {"name": "r²SCAN", "program": "dft", "known_error": "In our tests on 74 crystals, none a known magnet or with a U, 83 quadrupole couplings lay typically 10% from the measured ones, but small ones can be far off, and in four salts with nearly degenerate d orbitals Fe's Mössbauer splittings were mostly 1.6 to 3 times too large."}, "notes": ["The gradients are for atoms at rest. Vzz is the tensor's principal value of largest size. A coupling is the size of eQVzz/h, for the isotope's tabulated quadrupole moment Q (Stone, IAEA, INDC(NDS)-0833, 2021).", "Spin–orbit coupling is left out, which can move the gradients at and beside Eu. In our tests it moved some heavy elements' by next to nothing, and Bi's in Bi₂Se₃ by over half.", "We haven't compared a gradient at Eu with measurement, so the known error doesn't cover it.", "The gradients are those of the magnetic state, whose order, uneven filling of the orbitals or slight distortion can give a site a gradient or an asymmetry that the structure's symmetry forbids. Where it makes a site's atoms differ, the largest is given. An NQR line leaves out the hyperfine field of that order, which would split it.", "The remaining notes are on the crystal's structure and ground state.", "r²SCAN puts Eu's filled 4f levels too high, which narrows the gap of a compound of divalent Eu or closes it, and its volume can be 5% too small. It also binds trivalent Eu too weakly, by about 0.6 eV for each Eu atom beyond its usual error, in our test against measurement.", "r²SCAN can choose the wrong magnetic order in a metal."], "caution": "Some of these results are doubtful; see the notes after them.", "values": {"sites": {"La": {"Vzz_1e21_V_per_m2": -0.88, "asymmetry": 0.05, "isotope": "139La", "quadrupole_coupling_size_MHz": 4.4, "highest_NQR_line_MHz": 0.944}, "Eu": {"Vzz_1e21_V_per_m2": -2.36, "asymmetry": 0.12, "isotope": "151Eu", "quadrupole_coupling_size_MHz": 51.6, "highest_NQR_line_MHz": 15.4}, "Pd": {"Vzz_1e21_V_per_m2": null}, "As": {"Vzz_1e21_V_per_m2": -9.63, "asymmetry": 0.01, "Vzz_axis": "along c", "isotope": "75As", "quadrupole_coupling_size_MHz": 72.4, "highest_NQR_line_MHz": 36.2}}}, "structure": {"cell": {"a": 4.348, "c": 8.182}, "sites": [["La", "1a", 0, 0, 0], ["Eu", "1b", 0, 0, 0.5], ["Pd", "2d", "1/3", "2/3", 0.2533], ["As", "2d", "1/3", "2/3", 0.7533]], "relaxed_in": "r²SCAN", "starting_structure": "a calculated one from the Open Quantum Materials Database"}, "ground_state": {"method": "r²SCAN", "program": "dft", "energy_above_hull_meV_per_atom": 0, "magnetic_order": "antiferromagnetic", "kind_of_order_is_decided_in_this_method": false}, "notes_on_the_results": {"notes": ["In 10²¹ V/m², Vzz comes out as +12.8 (asymmetry 0.00) at Pd. That isn't given as a value, since it's what is left of large parts that cancel, on which our codes have disagreed.", "By Löwdin's projections, As's p orbital along the axis of Vzz holds 1.40 electrons, and the two across it 1.24 each on average. These counts move charge from anions to cations, so they compare only between sites with like neighbours, and to about 0.03 electron. In our tests an imbalance of under 0.2 electron followed the gradient poorly.", "At La and Eu, a coarser mesh of k-points may change the gradient by up to a quarter, or by 0.04 × 10²¹ V/m² where it is small.", "The remaining notes are on the crystal's structure and ground state.", "The magnetic order is undecided, since the lowest states are too close to rank with confidence."]}, "run_times": {"this_property": ["r²SCAN single point with electric field gradients, 2 runs (12 atoms, spin-polarised): 2.0 min (336 k-points) and 2.3 min (720 k-points) on 16 vCPUs (Intel Xeon).", "r²SCAN single point (12 atoms, 432 k-points, spin-polarised): 95 s on 16 vCPUs (Intel Xeon).", "Together these used 94 vCPU-minutes."]}}